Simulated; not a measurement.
{"formula": "La3MgAlS7", "space_group": "P6_3", "property": "point defect", "of": {"defect": "Si on Al's site"}, "method": {"name": "HSE06 supercell at one k-point, with the atoms held where r²SCAN left them after a search in PBEsol, and corrected for its size", "program": "VASP 6.6.1, with our DFT code for the band gap and the permittivities, and pydefect 0.10.1 for the correction"}, "notes": ["Charges from +1 to −3 were calculated, in a supercell of 48 atoms whose images lie 10.3 Å apart. There, at one mean-value k-point, away from Γ, VASP relaxed 20 defect structures with PBEsol, and then, with r²SCAN, the best at each charge that the defect held. A relaxation stops, often at its first step in the second functional, once it is predicted to gain under 4 meV more in the first or 8 meV in the second, and that gain is counted. One that runs out of steps may have up to 50 meV left. The size correction (after Kumagai and Oba) uses a static permittivity of 15.4 to 20.0 by axis.", "VASP then ran HSE06 on six of the defect's structures and on the perfect cell, with the atoms held. Those are the states that were stable in r²SCAN or might become so, and the hybrid hasn't tested any other charge. The valence-band top is the perfect cell's highest level, moved by r²SCAN's step from its k-point to the true top, and the gap of 3.4 eV is HSE06's by our DFT code.", "Only the nearest neighbours are listed, so longer bonds may be left out.", "The remaining notes are on the crystal's structure and ground state.", "The gap in r²SCAN is typically 20 to 30% too narrow, by our tests."], "caution": "Some of these results are doubtful; see the notes after them.", "values": {"host_band_gap_eV": 3.37, "stable_charges": [1, -1], "transition_levels": [{"charges": "+1/-1", "above_valence_band_eV": 3.2, "below_conduction_band_eV": 0.17}]}, "structure": {"cell": {"a": 10.251, "c": 6.116}, "sites": [["La", "6c", 0.1396, 0.376, 0], ["Mg", "2a", 0, 0, 0.2909], ["Al", "2b", "1/3", "2/3", 0.4201], ["S", "2b", "1/3", "2/3", 0.7834], ["S", "6c", 0.0886, 0.234, 0.5473], ["S", "6c", 0.1031, 0.5833, 0.2743]], "relaxed_in": "r²SCAN", "starting_structure": "a calculated one from the Materials Project"}, "ground_state": {"method": "r²SCAN", "program": "our DFT code", "energy_above_hull_meV_per_atom": 0, "magnetic_order": "none"}, "notes_on_the_results": {"notes": ["As the Fermi level rises through the gap, the defect's charge goes from +1 to −1. (+1/−1) lies 3.20 eV above the valence-band top and 0.17 eV below the conduction-band bottom. It takes more than one electron at once (negative U), and there the charge 0 lies 0.12 eV higher by a hydrogen-like estimate.", "Counting from the valence-band top, the study from r²SCAN's energies, in the same gap, has (+1/−1) at 3.15 eV.", "At a charge of +1, it has 4 S at 2.13 Å, where Al had 4 S at 2.22 to 2.25 Å. At a charge of −1, it has 3 S at 2.19 Å, where Al had 4 S at 2.22 to 2.25 Å (of which 1 S is now 3.78 Å away), and lies 1.3 Å off the site.", "At a charge of 0, HSE06 leaves a force of 0.7 eV/Å, net of any in the perfect cell, on an atom of a localised state that misses being stable by 0.36 eV, so that state might gain up to some tenths of an eV by relaxing.", "Much of the conduction-band bottom lies on La, whose 4f levels r²SCAN misplaces, so the defect's levels are less sure than usual.", "HSE06 often makes so wide a gap too narrow, by a few tenths of an eV or, in the widest, by over 2 eV, so levels may lie further from one edge or both than is given, and one just inside the true gap may be missed."], "on_the_method": {"known_error": "Twenty donors' levels were 0.13 eV from measured ones on average, but the eight deeper than 0.1 eV were 0.3 off and the worst 1.2."}}, "run_times": {"this_property": ["Our DFT code, r²SCAN single point (24 atoms, 36 k-points): 25 s on 4 vCPUs (Intel Xeon).", "Our DFT code, HSE06 single point with band energies (24 atoms, 36 k-points, bands at 1 k-point): 2.5 min on 32 vCPUs (Intel Xeon).", "Our DFT code, r²SCAN single point with band energies (24 atoms, 45 k-points, bands at 4 k-points): 27 s on 4 vCPUs (Intel Xeon).", "Our DFT code, r²SCAN DFPT Γ-point phonons, permittivity and Born charges with their ground state (24 atoms, 36 k-points, further k-points of its own for the field's response): 2.2 min on 16 vCPUs (AMD EPYC).", "pydefect, finite-size charge corrections, 30 runs: 1 to 3 s each on 4 vCPUs (AMD EPYC), summing to 61 s.", "Its runs, timed or not, include those on the perfect crystal, and the semilocal search for the defect's structures."]}}